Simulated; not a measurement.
{"formula": "Ti2FeNiSb2", "space_group": "I-42d", "property": "elastic stiffness", "method": {"name": "r²SCAN, from the stresses under strains of about 1% with the atoms relaxed, at 0 K", "program": "dft", "known_error": "In our tests of r²SCAN on semiconductors and insulators without moments, the bulk modulus was typically 6% from the measured one (167 crystals), and the shear modulus 4%, mostly too high (57)."}, "notes": ["The constants are the independent ones, in Voigt's notation, with x along a and y in the plane of a and b.", "The first three moduli are a polycrystal's, as Hill's means of Reuss's and Voigt's bounds, and they give the sound speeds and the Debye temperature. The hydrostatic bulk modulus is a single crystal's, in the limit of zero pressure. The minimum conductivity is Cahill's estimate of what vibrations alone would carry in the same solid fully disordered, at high temperature, and isn't the crystal's.", "An elastically stable crystal can still have unstable vibrations.", "The values leave out spin–orbit coupling."], "caution": "The crystal's structure or ground state is in some doubt; see the notes after the results.", "structure": {"cell": {"a": 5.883, "c": 11.745}, "sites": [["Ti", "8d", 0.2393, 0.25, 0.125], ["Fe", "4a", 0, 0, 0], ["Ni", "4b", 0, 0, 0.5], ["Sb", "8d", 0.7497, 0.25, 0.125]], "relaxed_in": "r²SCAN", "starting_structure": "a calculated one from the Open Quantum Materials Database"}, "values": {"bulk_modulus_GPa": 148, "shear_modulus_GPa": 80.1, "young_modulus_GPa": 204, "poisson_ratio": 0.27, "elastically_stable": true, "elastic_constants_GPa": {"C11": 272, "C12": 85.5, "C13": 86.2, "C33": 276, "C44": 73.6, "C66": 69.0}, "density_g_per_cm3": 7.42, "hydrostatic_bulk_modulus_GPa": 148, "bulk_modulus_bounds_GPa": [148, 148], "shear_modulus_bounds_GPa": [79.4, 80.8], "universal_anisotropy_index": 0.09, "bulk_over_shear_modulus": 1.85, "young_moduli_along_x_y_z_GPa": [232, 232, 235], "linear_compressibilities_along_x_y_z_per_TPa": [2.26, 2.26, 2.21], "longitudinal_sound_speed_km_per_s": 5.87, "transverse_sound_speed_km_per_s": 3.29, "mean_sound_speed_km_per_s": 3.66, "debye_temperature_K": 424, "minimum_lattice_thermal_conductivity_W_per_m_K": 1.0}, "ground_state": {"method": "r²SCAN", "program": "dft", "energy_above_hull_meV_per_atom": 0, "magnetic_order": "none"}, "notes_on_the_results": {"notes": ["The remaining notes are on the crystal's structure and ground state.", "Without spin–orbit coupling, a narrow gap in r²SCAN of a compound of Sb, Te, Hg or Tl can be too wide as well as too narrow."]}, "run_times": {"this_property": ["r²SCAN relaxation in a fixed cell for the elastic constants, 4 runs (12 atoms, 245 k-points, 4 steps): 20 to 44 s each on 16 vCPUs (AMD EPYC), summing to 2.0 min."]}}